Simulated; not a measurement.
{"formula": "LuNi4Sn", "space_group": "F-43m", "property": "Mössbauer parameters", "of": {"nucleus": "119Sn"}, "method": {"name": "r²SCAN", "program": "dft", "known_error": "In our tests its isomer shifts missed 27 measured ones by 0.12 mm/s on average, and its splittings were typically a quarter off, and too large for tin(II)."}, "notes": ["The parameters are for atoms at rest. Velocities are for the γ ray of 23.87 keV.", "The isomer shift is against CaSnO₃ or SnO₂, from the density at the nucleus by a straight line that is fitted to the measured shifts of 27 sites. How well it ranks similar crystals hasn't been tested.", "The values leave out spin–orbit coupling."], "values": {"sites": {"Sn": {"isomer_shift_mm_per_s": 1.59, "quadrupole_splitting_mm_per_s": 0}}}, "structure": {"cell": {"a": 6.927}, "sites": [["Lu", "4a", 0, 0, 0], ["Ni", "16e", 0.6246, 0.6246, 0.6246], ["Sn", "4c", 0.25, 0.25, 0.25]], "relaxed_in": "r²SCAN", "starting_structure": "a measured one from the Crystallography Open Database"}, "ground_state": {"method": "r²SCAN", "program": "dft", "energy_above_hull_meV_per_atom": 8, "magnetic_order": "none"}, "notes_on_the_results": {"notes": ["By Löwdin's projections, Sn's valence shell holds 1.34 s and 3.02 p electrons. These counts move charge from anions to cations, so they compare only between sites with like neighbours, and to about 0.03 electron. In a few test crystals an s electron was worth about +3.6 mm/s of shift, and a p electron −0.4."]}, "run_times": {"this_property": ["r²SCAN single point with electric field gradients, 2 runs (6 atoms): 29 s (13×13×13 k-mesh) and 50 s (17×17×17 k-mesh) on 4 vCPUs (AMD EPYC).", "r²SCAN single point (6 atoms, 10×10×10 k-mesh): 20 s on 4 vCPUs (AMD EPYC).", "Together these used 6.6 vCPU-minutes."]}}